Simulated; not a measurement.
{"material": "amorphous Zr₅₁Ta₃₄Al₁₅ oxide", "family": "optical oxide films and glasses", "design": {"base": "Zr", "second": "Ta", "second_percent": 34, "third": "Al", "third_percent": 15, "fourth": null, "fourth_percent": 0}, "nominal_atomic_percent": {"Al": 4.85, "O": 67.69, "Ta": 10.99, "Zr": 16.48}, "method": "One cell of this glass, which learned potentials quenched from the melt and DFT then relaxed. One cell's values scatter about the glass's. Springs kept the hot anions from pairing. So fast a quench leaves more disorder than a real glass has, and the composition may really crystallise or unmix. VASP then calculated the cells in r²SCAN+rVV10 at one k-point, without spin. A cell counts as relaxed if no force is over 0.15 eV/Å. A learned potential proposes how the ions follow a strain or a field, and directions in which it slides are pinned. That can leave one cell's modulus a fifth too high. The moduli are Voigt's averages, an upper bound. Neighbours are counted within 1.32 times the cation's usual distance to its three nearest anions, and their means are over the cations. The mean bond length averages each kind of bond's median. The formation energy is from the elements' crystals and molecules, whose runs had their own cutoff and k-meshes, with no correction. The electrons' responses are plain r²SCAN's. The spectrum is of independent electrons on a finer mesh, with the empty bands raised by HSE06's shift. Tauc's line is fitted where α is 30,000 to 200,000 per cm, and no gap is given where it ends well below the cells' lowest transitions. The index is at 633 nm, from ε∞ in a finite field, with that spectrum's dispersion.", "check_against_measurements": {"summary": "Against measurements on dense films and bulk glasses of oxides and oxynitrides, this method's mean error, and its root-mean-square error in a change, were: density 1% low and 5% (45 cases); Young's modulus 18% low and 21% (29 cases); index 1% high and 3% (34 cases); dielectric constant κ 3% low and 37% (76 cases); Tauc gap 13% low and 23% (31 cases, and 1 with no value). Over amorphous materials of all sorts, they were 1% high and 2% for 50 bond lengths, and 1% high and 13% for 53 coordination numbers. No formation energy or thermal conductivity was compared.", "properties": {"density": {"bar": "met", "least_change_taken_as_resolved": "12%"}, "Young's modulus": {"bar": "missed, with an error in a change of 21% (23% among films), against a bar of 11% and 64% for predicting no change", "least_change_taken_as_resolved": "26%"}, "refractive index": {"bar": "missed, with an error in a change of 4.1% among films, against a bar of 3.5% and 19% for predicting no change", "least_change_taken_as_resolved": "7%"}, "dielectric constant κ": {"bar": "missed, with an error in a change of 37% (45% among films), against a bar of 15% and 90% for predicting no change", "least_change_taken_as_resolved": "57%"}, "Tauc gap": {"bar": "missed, with an error in a change of 23%, against a bar of 9% and 39% for predicting no change", "least_change_taken_as_resolved": "26%"}, "mean bond length": {"bar": "missed, with an error in a change of 2.7% among films, against a bar of 2% and 22% for predicting no change", "least_change_taken_as_resolved": "4%"}, "mean coordination number": {"bar": "missed, with an error in a change of 13% (15% among films), against a bar of 10% and 69% for predicting no change", "least_change_taken_as_resolved": "17%"}}}, "known_limit": "In the comparison with measurements, five of nine films with much La or Zr had a calculated κ of 1.6 to 1.8 times the measured one, though two of LaLuO₃ had a third too little. So a rise in κ that comes from adding either may not be real.", "atoms_in_the_cell": {"Al": 5, "O": 69, "Ta": 11, "Zr": 17}, "density_g_per_cm3": 5.907, "youngs_modulus_gpa": 122.524, "mean_coordination": 5.939, "mean_bond_length_angstrom": 2.043, "formation_energy_ev_per_atom": -3.347, "static_dielectric_constant": 19.35, "refractive_index": 2.071, "tauc_gap_ev": 4.834, "bulk_modulus_gpa": 102.558, "shear_modulus_gpa": 47.092, "electronic_dielectric_constant": 4.138, "hse06_gap_between_levels_at_gamma_ev": 4.679, "failures": [], "structure_from_the_learned_potential": {"cubic_cell_side_angstrom": 11.055, "positions_angstrom": {"Al": [[10.35, 4.546, 2.545], [6.402, 7.596, 10.793], [1.466, 9.459, 5.326], [4.835, 7.897, 8.088], [6.901, 3.796, 8.008]], "O": [[2.319, 9.579, 10.055], [5.8, 3.921, 9.773], [10.808, 4.861, 7.75], [1.412, 2.548, 6.069], [5.913, 6.513, 1.035], [1.821, 5.502, 6.393], [8.112, 8.044, 10.828], [0.291, 10.1, 4.084], [9.184, 10.647, 5.096], [5.44, 10.598, 3.74], [7.949, 8.788, 4.04], [10.121, 7.825, 3.194], [10.381, 9.589, 9.426], [0.084, 8.201, 0.479], [10.947, 8.994, 6.586], [7.367, 2.529, 2.787], [4.563, 4.537, 2.333], [6.891, 2.082, 8.409], [7.698, 4.193, 6.287], [7.271, 1.42, 5.173], [10.164, 0.404, 7.113], [4.538, 8.297, 2.854], [10.158, 1.421, 3.157], [0.87, 4.529, 10.283], [9.783, 5.952, 10.286], [4.042, 11.046, 1.305], [5.126, 0.84, 9.672], [1.756, 7.848, 4.427], [0.729, 7.446, 8.88], [6.57, 6.391, 3.645], [1.48, 0.002, 6.276], [10.01, 5.885, 5.46], [4.181, 5.963, 4.535], [6.989, 9.995, 6.385], [3.408, 6.737, 8.16], [10.021, 0.872, 10.924], [2.24, 3.246, 1.71], [4.158, 1.997, 3.874], [2.803, 6.522, 2.078], [0.299, 5.792, 1.798], [10.347, 3.247, 1.312], [7.691, 6.801, 5.999], [7.264, 0.652, 0.311], [0.82, 0.317, 9.179], [5.364, 8.933, 0.07], [2.5, 8.778, 6.748], [3.41, 5.646, 10.644], [0.466, 3.912, 3.696], [8.24, 4.668, 8.75], [6.125, 3.883, 4.444], [5.335, 2.425, 0.998], [8.039, 10.975, 2.858], [1.546, 1.366, 3.911], [4.605, 0.946, 6.66], [2.065, 9.344, 1.899], [5.745, 6.903, 9.264], [1.278, 0.825, 1.141], [8.244, 10.818, 8.563], [10.051, 10.223, 1.576], [5.519, 4.797, 7.399], [5.049, 7.44, 6.4], [9.983, 2.569, 8.771], [4.964, 9.601, 8.479], [8.137, 2.976, 11.025], [9.028, 7.748, 8.181], [9.754, 2.787, 5.442], [2.97, 10.356, 4.469], [3.074, 4.174, 8.503], [8.822, 4.749, 3.408]], "Ta": [[9.991, 0.743, 9.013], [4.48, 5.15, 9.163], [6.402, 2.094, 10.539], [3.742, 9.971, 2.776], [5.356, 2.939, 2.849], [9.817, 7.787, 10.144], [7.086, 10.604, 4.506], [4.914, 6.435, 2.577], [7.977, 3.095, 4.653], [9.643, 9.73, 3.312], [0.863, 2.123, 2.376]], "Zr": [[3.031, 6.987, 5.873], [2.036, 4.973, 0.88], [4.203, 10.248, 10.472], [9.06, 5.896, 7.341], [2.998, 1.214, 5.5], [9.784, 3.955, 10.169], [8.59, 6.734, 4.175], [6.033, 0.246, 7.811], [0.604, 10.29, 0.15], [0.369, 4.219, 5.716], [8.79, 1.365, 1.451], [9.04, 9.65, 7.065], [1.499, 5.58, 8.584], [1.117, 7.634, 2.45], [10.898, 0.973, 5.258], [5.95, 5.716, 5.615], [1.182, 9.398, 8.197]]}}, "structure_relaxed_by_dft": {"cubic_cell_side_angstrom": 11.035, "positions_angstrom": {"Al": [[10.341, 4.533, 2.545], [6.39, 7.581, 10.785], [1.451, 9.432, 5.32], [4.821, 7.895, 8.066], [6.886, 3.791, 7.991]], "O": [[2.315, 9.559, 10.03], [5.797, 3.92, 9.745], [10.782, 4.844, 7.747], [1.402, 2.536, 6.069], [5.906, 6.48, 1.025], [1.807, 5.495, 6.383], [8.103, 8.022, 10.825], [0.283, 10.083, 4.082], [9.154, 10.633, 5.089], [5.423, 10.591, 3.734], [7.946, 8.778, 4.04], [10.098, 7.822, 3.171], [10.347, 9.568, 9.39], [0.099, 8.184, 0.48], [10.929, 8.963, 6.553], [7.349, 2.524, 2.78], [4.516, 4.53, 2.331], [6.899, 2.08, 8.397], [7.691, 4.211, 6.274], [7.256, 1.425, 5.17], [10.145, 0.368, 7.102], [4.533, 8.291, 2.846], [10.132, 1.401, 3.15], [0.878, 4.522, 10.274], [9.758, 5.93, 10.282], [4.039, 0.024, 1.308], [5.123, 0.845, 9.652], [1.755, 7.836, 4.411], [0.716, 7.437, 8.877], [6.571, 6.38, 3.631], [1.471, 11.024, 6.276], [9.996, 5.866, 5.437], [4.18, 5.953, 4.52], [6.971, 9.953, 6.379], [3.408, 6.723, 8.131], [10.008, 0.886, 10.897], [2.254, 3.219, 1.699], [4.142, 1.98, 3.87], [2.807, 6.529, 2.066], [0.318, 5.771, 1.81], [10.342, 3.233, 1.319], [7.69, 6.824, 5.984], [7.242, 0.634, 0.313], [0.809, 0.308, 9.161], [5.358, 8.92, 0.088], [2.502, 8.761, 6.738], [3.414, 5.66, 10.627], [0.469, 3.875, 3.692], [8.224, 4.658, 8.736], [6.115, 3.882, 4.428], [5.325, 2.438, 0.987], [8.009, 10.954, 2.855], [1.541, 1.358, 3.917], [4.617, 0.934, 6.642], [2.065, 9.338, 1.893], [5.738, 6.909, 9.243], [1.292, 0.811, 1.147], [8.213, 10.777, 8.547], [10.021, 10.206, 1.551], [5.508, 4.789, 7.376], [5.045, 7.442, 6.379], [9.944, 2.558, 8.732], [4.941, 9.591, 8.47], [8.128, 2.965, 11.015], [9.011, 7.717, 8.174], [9.73, 2.779, 5.434], [2.959, 10.335, 4.473], [3.062, 4.167, 8.499], [8.811, 4.722, 3.403]], "Ta": [[9.947, 0.73, 8.99], [4.479, 5.155, 9.14], [6.402, 2.097, 10.514], [3.735, 9.97, 2.775], [5.328, 2.935, 2.839], [9.809, 7.77, 10.13], [7.063, 10.605, 4.522], [4.892, 6.429, 2.569], [7.966, 3.109, 4.623], [9.612, 9.736, 3.301], [0.869, 2.119, 2.378]], "Zr": [[3.021, 6.976, 5.852], [2.063, 4.959, 0.884], [4.197, 10.239, 10.465], [9.036, 5.872, 7.32], [2.991, 1.208, 5.503], [9.782, 3.935, 10.149], [8.578, 6.739, 4.152], [6.035, 0.239, 7.804], [0.609, 10.285, 0.152], [0.366, 4.201, 5.713], [8.766, 1.342, 1.445], [9.022, 9.59, 7.048], [1.493, 5.574, 8.568], [1.104, 7.632, 2.433], [10.869, 0.963, 5.258], [5.95, 5.732, 5.605], [1.191, 9.401, 8.187]]}}, "run_times": ["melt and quench on the learned potential PET-MAD-S 1.6 (with VASP's single points, to correct its pressure), 6 runs (99 to 102 atoms): 5,817 to 7,504 s each on 4 vCPUs (AMD EPYC).", "r²SCAN+rVV10 relaxation in VASP, 6 runs (99 to 102 atoms): 271 to 4,268 s each on 16 vCPUs (AMD EPYC, Intel Xeon).", "r²SCAN response to a field in VASP, 4 runs (99 to 102 atoms): 963 to 2,712 s each on 16 vCPUs (AMD EPYC, Intel Xeon).", "r²SCAN+rVV10 force constants in VASP, 4 runs (99 to 102 atoms): 515 to 1,458 s each on 16 vCPUs (AMD EPYC, Intel Xeon).", "r²SCAN+rVV10 elastic constants in VASP, 6 runs (99 to 102 atoms): 804 to 1,342 s each on 16 vCPUs (AMD EPYC, Intel Xeon).", "HSE06 levels in VASP, 4 runs (99 to 102 atoms): 261 to 370 s each on 16 vCPUs (AMD EPYC).", "r²SCAN optical spectrum in VASP, 4 runs (99 to 102 atoms): 584 to 1,253 s each on 16 vCPUs (AMD EPYC, Intel Xeon)."]}